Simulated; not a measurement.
{"formula": "CeCr4S8", "space_group": "R-3m", "property": "electric field gradients and quadrupole couplings", "method": {"name": "r²SCAN", "program": "dft", "known_error": "In our tests on 74 crystals, none a known magnet or with a U, 83 quadrupole couplings lay typically 10% from the measured ones, but small ones can be far off, and in four salts with nearly degenerate d orbitals Fe's Mössbauer splittings were mostly 1.6 to 3 times too large."}, "notes": ["The gradients are for atoms at rest. Vzz is the tensor's principal value of largest size. A coupling is the size of eQVzz/h, for the isotope's tabulated quadrupole moment Q (Stone, IAEA, INDC(NDS)-0833, 2021). A site's number counts its element's sites in the structure's order.", "Spin–orbit coupling is left out, which can move the gradients at and beside Ce. In our tests it moved some heavy elements' by next to nothing, and Bi's in Bi₂Se₃ by over half.", "The gradients are those of the magnetic state, whose order, uneven filling of the orbitals or slight distortion can give a site a gradient or an asymmetry that the structure's symmetry forbids. Where it makes a site's atoms differ, the largest is given. An NQR line leaves out the hyperfine field of that order, which would split it.", "The remaining notes are on the crystal's structure and ground state.", "r²SCAN leaves the 4f electron of trivalent Ce at the Fermi level, which can make an insulator a metal. A partly filled 4f shell has several states in r²SCAN, and a calculation can end in one that is up to 0.1 eV per atom above the lowest.", "Beside the open 4f shell of trivalent Ce, Eu or Yb, the gap in r²SCAN usually opens at the 4f levels, and was 4 to 8 times too narrow in our tests on five oxides.", "r²SCAN can choose the wrong magnetic order, or give one to a crystal that really has none."], "values": {"sites": {"Ce": {"Vzz_1e21_V_per_m2": null}, "Cr1": {"Vzz_1e21_V_per_m2": -0.89, "asymmetry": 0.0, "isotope": "53Cr", "quadrupole_coupling_size_MHz": 3.24, "highest_NQR_line_MHz": 1.62}, "Cr2": {"Vzz_1e21_V_per_m2": -4.65, "asymmetry": 0.16, "isotope": "53Cr", "quadrupole_coupling_size_MHz": 16.9, "highest_NQR_line_MHz": 8.47}, "S1": {"Vzz_1e21_V_per_m2": -2.6, "asymmetry": 0.0, "Vzz_axis": "along c", "isotope": "33S", "quadrupole_coupling_size_MHz": 4.37, "highest_NQR_line_MHz": 2.18}, "S2": {"Vzz_1e21_V_per_m2": -1.5, "asymmetry": 0.4, "Vzz_axis": "at 78° to its shortest bond (to Cr)", "isotope": "33S", "quadrupole_coupling_size_MHz": 2.51, "highest_NQR_line_MHz": 1.29}}}, "structure": {"cell": {"a": 6.956, "c": 18.807}, "sites": [["Ce", "3a", 0, 0, 0], ["Cr", "3b", 0, 0, 0.5], ["Cr", "9d", 0.5, 0, 0.5], ["S", "6c", 0, 0, 0.2359], ["S", "18h", 0.1641, 0.8359, 0.5711]], "relaxed_in": "r²SCAN", "starting_structure": "a calculated one from the Alexandria database"}, "ground_state": {"method": "r²SCAN", "program": "dft", "energy_above_hull_meV_per_atom": 43, "magnetic_order": "ferrimagnetic", "kind_of_order_is_decided_in_this_method": false}, "notes_on_the_results": {"notes": ["In 10²¹ V/m², Vzz comes out as −6.09 (asymmetry 0.00) at Ce. That isn't given as a value, since the f shell may be partly filled, and this calculation can't be relied on for which of its orbitals are filled.", "By Löwdin's projections, S1's p orbital along the axis of Vzz holds 1.63 electrons, and the two across it 1.54 each on average; S2's p orbital along the axis of Vzz holds 1.57 electrons, and the two across it 1.52 each on average. These counts move charge from anions to cations, so they compare only between sites with like neighbours, and to about 0.03 electron. In our tests an imbalance of under 0.2 electron followed the gradient poorly."]}, "run_times": {"this_property": ["r²SCAN single point with electric field gradients (13 atoms, 200 k-points, spin-polarised): 21 s on 16 vCPUs (Intel Xeon).", "r²SCAN single point (13 atoms, 200 k-points, spin-polarised): 29 s on 16 vCPUs (Intel Xeon).", "Together these used 13 vCPU-minutes."]}}